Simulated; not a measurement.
{"formula": "Y2Pt4AgGe3", "space_group": "P-4m2", "property": "optical response and colour of a metal", "method": {"name": "r²SCAN", "program": "dft", "known_error": "In our tests on 21 metals, its reflectance near 633 nm missed the measured one by 4 percentage points in the median, but by 19 to 28 in copper, TiN and AuAl₂, and in an earlier test by 38 in VN."}, "notes": ["The spectrum is that of independent particles, without local fields or spin–orbit coupling. The free electrons' damping isn't calculated, but taken as 0.1 eV. The transitions between bands are smeared by 0.1 eV, and their lifetimes, which would smooth peaks and dips, are left out.", "A reflectance is a flat surface's at normal incidence, and the colour is that of its mirror reflection in daylight. They and ε are means over polarisations. The film is free-standing and has that mean ε, and the sunlight is AM1.5G. The sphere is far smaller than the wavelength, and a value for a range is a mean over photon energy.", "The lowest plasmon is taken as the first energy at which ε₁ rises through zero with an ε₂ under 2, or under 5 if that zero is sharp. The strongest peak of energy loss can lie far higher. Over 8 eV ε₁ often grazes zero, so the plasmon can be many eV wide, and another zero could have counted. Its energy hasn't been tested against measurement."], "values": {"unscreened_plasma_energy_of_free_electrons_eV": 3.86, "least_unscreened_plasma_energy_over_polarisations_eV": 3.19, "polarisation_of_plasmon_and_onset": "across c", "lowest_plasmon_eV": 15.4, "interband_onset_eV": null, "reflectance_percent": {"450 nm": 40, "550 nm": 39, "633 nm": 49, "650 nm": 53}, "permittivity_at_633_nm": {"ε1": -2.9, "ε2": 9.5}, "interband_ε2": {"0.5 eV": 86, "0.75 eV": 43, "1 eV": 24, "1.25 eV": 21, "1.5 eV": 18, "2 eV": 9.1, "3 eV": 12, "5 eV": 6.9}, "plasmonic_quality_−ε1/ε2_at_633_nm": 0.31, "colour_CIELAB": {"L*": 70, "a*": 6, "b*": 0, "C*": 6}, "sunlight_absorbed_by_an_opaque_piece_percent": 43, "daylight_through_a_10_nm_film_percent": 41, "width_of_hyperbolic_range_eV": 0.0, "absorption_of_a_small_sphere_in_water_um2_per_um3": {"400 to 700 nm": 20, "700 to 1350 nm": 6.9}, "mean_interband_ε2_from_800_to_2500_nm": 33}, "structure": {"cell": {"a": 4.063, "c": 11.274}, "sites": [["Y", "2g", 0, 0.5, 0.2498], ["Pt", "1a", 0, 0, 0], ["Pt", "1b", 0.5, 0.5, 0], ["Pt", "2g", 0, 0.5, 0.6578], ["Ag", "1c", 0.5, 0.5, 0.5], ["Ge", "1d", 0, 0, 0.5], ["Ge", "2g", 0, 0.5, 0.8683]], "relaxed_in": "r²SCAN", "starting_structure": "a calculated one from the Alexandria database"}, "ground_state": {"method": "r²SCAN", "program": "dft", "energy_above_hull_meV_per_atom": 88, "magnetic_order": "none"}, "notes_on_the_results": {"notes": ["The free electrons' plasma energy is 3.86 eV (4.2 across c and 3.2 along c). The plasmon is given for light polarised across c, where the crystal conducts best. That polarisation's ε₁ first rises through zero at 2.07 eV, but with an ε₂ of 9.1 that is too damped to count as a plasmon. The lowest zero that is sharp, or has little loss, is the plasmon at 15.40 eV.", "Up to 8 eV, the mean ε₂ of the transitions between bands has a local peak of 12 at 3.0 eV. For light polarised across c, the ε₂ of the transitions between bands is already over 1 at 0.3 eV, the lowest energy that is looked at, so no onset is given. A clear window, in which it stays under 1 just above the plasmon, is looked for only where the plasmon lies under 5 eV.", "At 633 nm, depending on the polarisation, it reflects 46% across c and 55% along c, a contrast of 9 points.", "Between 0.5 and 5 eV, a small sphere of it in water absorbs with its most prominent peak at 2.02 eV, where its cross-section for each volume is 22 μm² per μm³ and ε is −3.3 + 9.3i for the polarisation that absorbs most. By 5 eV that cross-section has risen further, to 62. The sphere's plasmon needs ε₁ near −3.5 and a small ε₂.", "From 4.90 eV to 6.52 eV, ε₁ is negative for one polarisation and positive for another, and that is the widest of several such stretches. But to count as hyperbolic it has to be larger in size than ε₂ in both, and no such range is 0.05 eV wide. Within that stretch it comes nearest at 5.93 eV, where ε is 1.3 + 6.9i across c and −1.3 + 6.6i along c."]}, "run_times": {"this_property": ["r²SCAN single point with independent-particle optics (10 atoms, 324 k-points, 162-point k-mesh for the optics, 166 bands, k·p interpolation between the k-points): 3.0 min on 4 vCPUs (Intel Xeon)."]}}